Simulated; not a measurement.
{"formula": "Na3PO3Se", "space_group": "R3c", "property": "orbital make-up of the electronic states", "method": {"name": "r²SCAN, with Löwdin's projections of the states", "program": "our DFT code", "known_error": "In our tests on 61 crystals, our DFT code and VASP agreed within 0.05 eV on a centre and 1 point on a share nine times in ten, but another choice of orbitals often changes a share by 10 to 60% of itself, and typically moves a centre by 0.1 eV, or by 0.3 for an early metal's d and 0.7 for a metal's p."}, "notes": ["Our DFT code projects the states on free atoms' orbitals, made orthogonal by Löwdin's method, and our own script averages over energy, so counts and shares are approximate.", "A shell's centre is the mean energy of the middle 80% of its filled states, over all its element's atoms, and its marks are the means around their 10% and 90% points. Its count includes its share of the bonds, so a formally empty shell has one too.", "Energies are from the valence-band top, and states are counted down to −12 eV. A shell may have gaps between its marks, so its centre is a mean and needn't be a level. Weight in a distant band can pull a mark far out, and the centre too.", "The shares of the highest filled and the lowest empty state are means over any states that are degenerate with them. Those within 0.3 eV can differ, since a flatter band nearby can outweigh that state.", "These states are calculated without spin–orbit coupling, which would split Se 4p.", "The remaining notes are on the crystal's structure and ground state.", "The gap in r²SCAN is typically 20 to 30% too narrow, by our tests."], "caution": "Some of these results are doubtful; see the notes after them.", "values": {"filled_shells": {"P 3p": {"electrons_per_atom": 1.5, "centre_eV": -5.6, "lower_mark_eV": -11.4, "upper_mark_eV": -3.8}, "O 2p": {"electrons_per_atom": 5.1, "centre_eV": -3.06, "lower_mark_eV": -5.8, "upper_mark_eV": -1.0}, "Se 4p": {"electrons_per_atom": 4.9, "centre_eV": -0.7, "lower_mark_eV": -3.6, "upper_mark_eV": -0.1}}, "shares_within_0.3_eV_of_the_valence_band_top_percent": {"Se 4p": 78, "O 2p": 19, "the rest": 4}, "shares_within_0.3_eV_of_the_conduction_band_bottom_percent": {"Se 4p": 5, "O 2p": 2, "the rest": 93}, "shares_of_the_highest_filled_state_percent": {"Se 4p": 75, "O 2p": 23, "the rest": 3}, "shares_of_the_lowest_empty_state_percent": {"Se 4p": 3, "O 2p": 1, "the rest": 96}}, "structure": {"cell": {"a": 8.524, "c": 11.911}, "sites": [["Na", "18b", 0.0051, 0.3224, 0], ["P", "6a", 0, 0, 0.2903], ["O", "18b", 0.1597, 0.4954, 0.4938], ["Se", "6a", 0, 0, 0.101]], "relaxed_in": "r²SCAN", "starting_structure": "a calculated one, made by putting other elements into a structure from the Materials Project or the Crystallography Open Database and relaxing it with the learned potential PET-OMat"}, "ground_state": {"method": "r²SCAN", "program": "our DFT code", "energy_above_hull_meV_per_atom": 0, "magnetic_order": "none"}, "notes_on_the_results": {"notes": ["What a shell has below the lowest energy that is counted, as in the 2s bands of N, O and F, is left out, so its count can be short. That limit may run through a band here, so the marks and centres of P 3p may depend on it.", "The rest of the states lies in shells that aren't named, such as most elements' outer s, or in no orbital, as between the atoms. At the conduction-band bottom it is so large that the named shells are a poor description. Most metals' empty p shells aren't projected on, so their neighbours' counts and shares take in part of that weight."]}, "run_times": {"this_property": ["Our DFT code, r²SCAN single point with density of states (16 atoms, 4×4×4 k-mesh, 9×9×9 k-mesh for the density of states): 15 s on 16 vCPUs (AMD EPYC)."]}}